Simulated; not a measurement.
{"formula": "HgFe2Br8", "space_group": "C2/m", "property": "Bader charges", "method": {"name": "r²SCAN+U+rVV10 (U = 2.5 eV on Fe), with Bader's analysis of the density", "program": "our DFT code", "known_error": "In our tests on over 100 crystals, our DFT code's and VASP's mean charges of an element differed by 0.01 e in the median, and by about 0.3 e at most, in perchlorates, where our DFT code's match a calculation with all the electrons."}, "notes": ["A Bader charge is not an oxidation state: in a salt it's usually smaller, and in an alloy it also counts how the atoms share the space.", "Our own script averages the atoms' charges, and gives any maximum of the density on a bond between two like atoms of a non-metal or metalloid to those atoms.", "The values leave out spin–orbit coupling.", "The remaining notes are on the crystal's structure and ground state.", "In our tests on five chlorides and bromides, the gap in r²SCAN with a U was up to 1.5 eV too narrow.", "r²SCAN+U+rVV10 can choose the wrong magnetic order, or give one to a crystal that really has none."], "caution": "The crystal's structure or ground state is in some doubt; see the notes after the results.", "values": {"mean_charges_e": {"Hg": 0.78, "Fe": 1.41, "Br": -0.45}, "mean_basin_volumes_Å3": {"Hg": 21.1, "Fe": 12.3, "Br": 37.0}}, "structure": {"cell": {"a": 13.667, "b": 7.838, "c": 6.429, "beta": 93.15}, "sites": [["Hg", "2a", 0, 0, 0], ["Fe", "4i", 0.1771, 0, 0.6254], ["Br", "4i", 0.1781, 0, 0.2577], ["Br", "4i", 0.338, 0, 0.7494], ["Br", "8j", 0.088, 0.2401, 0.7477]], "relaxed_in": "r²SCAN+U+rVV10 (U = 2.5 eV on Fe)", "starting_structure": "a calculated one from the Open Quantum Materials Database"}, "ground_state": {"method": "r²SCAN+U+rVV10", "program": "our DFT code", "energy_above_hull_meV_per_atom": 58, "magnetic_order": "antiferromagnetic"}, "notes_on_the_results": {"notes": ["The remaining notes are on the crystal's structure and ground state.", "The crystal's relaxation moved far from the starting structure."]}, "run_times": {"this_property": ["Our DFT code, r²SCAN+U+rVV10 single point with Bader charges (22 atoms, 60 k-points, spin-polarised): 50 s on 16 vCPUs (Intel Xeon)."]}}